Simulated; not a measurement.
{"formula": "Sr4P2O", "space_group": "P2_1/m", "property": "relaxed structure and formation energy", "method": {"name": "r²SCAN+rVV10", "program": "dft"}, "notes": ["A learned potential took the relaxation's first steps, and DFT finished it. No distortion of lower symmetry was looked for, except any that an order of spins or orbitals brings, so the crystal may be unstable against one.", "The hull is built from a list of measured and predicted phases of these elements, in the same method. Most of those were relaxed by a learned potential and then loosely by DFT, which in a few left the potential's cell as it was.", "A label such as Sr1 counts that element's sites, in the structure's order.", "The formation energy is relative to fcc Sr (ferromagnetic in r²SCAN+rVV10, unlike the real metal; the moments lower that metal by about 8 meV per Sr atom), black P (measured enthalpies usually start from red P or else from white P, which lies higher) and O₂ molecules."], "caution": "Some of these results are doubtful; see the notes after them.", "values": {"formation_energy_eV_per_atom": -1.684, "energy_above_hull_meV_per_atom": 125, "cohesive_energy_eV_per_atom": 4.22, "band_gap_eV": 0.75, "gap_is_direct": true, "least_direct_gap_eV": 0.75, "density_g_per_cm3": 3.61, "volume_Å3_per_atom": 28.18, "magnetic_order": "none", "dimensions_of_bonding": 3, "is_polar": false, "nearest_neighbours_Å": {"Sr–O": 2.28, "Sr–P": 2.98}, "neighbours": {"Sr1": "1 O at 2.33 Å and 4 P (1 at 2.98, 1 at 3.08 and 2 at 3.64 Å)", "Sr2": "1 O at 2.33 Å and 4 P (1 at 3.06, 1 at 3.14 and 2 at 3.73 Å) [1 more P at 4.24 Å]", "Sr3": "1 O at 2.28 Å and 4 P at 3.09 to 3.26 Å [SrOP₄ square pyramid]", "P1": "8 Sr (6 at 2.98 to 3.17 and 2 at 3.73 Å)", "P2": "8 Sr at 3.08 to 3.64 Å", "O": "4 Sr (2 at 2.28 and 2 at 2.33 Å)"}, "shortest_distances_of_other_pairs_Å": {"Sr–Sr": 3.32}, "lowest_mixture_of_other_formulas": [{"formula": "Sr3P2", "space_group": "I-42d", "share_of_atoms": 0.714, "formation_energy_eV_per_atom": -1.271, "structure_is_from": "the Materials Project"}, {"formula": "SrO", "space_group": "Fm-3m", "share_of_atoms": 0.286, "formation_energy_eV_per_atom": -3.043, "structure_is_from": "the Materials Project"}], "energy_above_that_mixture_meV_per_atom": 93}, "structure": {"cell": {"a": 6.968, "b": 6.831, "c": 8.752, "beta": 108.71}, "sites": [["Sr", "2e", 0.0478, 0.25, 0.3606], ["Sr", "2e", 0.0673, 0.25, 0.9191], ["Sr", "4f", 0.486, 0.0068, 0.2518], ["P", "2e", 0.7082, 0.25, 0.0491], ["P", "2e", 0.7629, 0.25, 0.5661], ["O", "2e", 0.25, 0.25, 0.1938]], "relaxed_in": "r²SCAN+rVV10", "before_relaxation": {"source": "a calculated one from the Alexandria database", "space_group": "P2_1/m", "cell": {"a": 7.053, "b": 6.979, "c": 8.745, "beta": 108.43}, "sites": [["Sr", "2e", 0.0416, 0.25, 0.3593], ["Sr", "2e", 0.0602, 0.25, 0.9167], ["Sr", "4f", 0.4821, 0.0086, 0.2506], ["P", "2e", 0.7062, 0.25, 0.0484], ["P", "2e", 0.7586, 0.25, 0.5648], ["O", "2e", 0.2466, 0.25, 0.1925]]}}, "notes_on_the_results": {"notes": ["Through their 4 P and 1 O, Sr1 and Sr2 each share edges with 9 Sr, and corners with 13 Sr (Sr–P–Sr 75 to 149°). Through its 4 P and 1 O, Sr3 shares a face with 1 Sr, edges with 7 Sr, and corners with 14 Sr (Sr–P–Sr 75 to 149°).", "The crystal lies 125 meV per atom above another structure of this formula, one from the Materials Project in space group I4/mmm. That structure has a formation energy of −1.809 eV per atom and 26.0 Å³ per atom, and is listed with 7 atoms in its primitive cell. On its own mesh of k-points, that structure's gap is 1.6 eV in r²SCAN+rVV10.", "No moments survive from a start with parallel spins.", "The band gap is direct, at Γ. The valence bands are as high at a point near k = (0.22, 0, 0.01), to within 0.01 eV. Here k is in the reciprocal axes of the conventional cell.", "At its size, the gap in r²SCAN+rVV10 is typically 20 to 40% too narrow, by our tests, and can be under half the real one."], "on_the_method": {"known_error": "On compounds with a large volume per atom in our tests, it missed measured formation enthalpies by 0.06 eV per atom and volumes by 1.7% on average. Its competing phases and elements may have used any of our builds. Put on one zero, their energies agreed within 0.13 meV per atom in nine of ten, but about one magnetic run in fifty ended in another state."}}, "run_times": {"relaxation_and_ground_state": ["The learned potential PET-MAD, first guess at the structure, which DFT may not use (14 atoms): 11 s on 4 vCPUs (AMD EPYC).", "r²SCAN+rVV10 single point (14 atoms, 24 k-points, spin-polarised): 23 s on 4 vCPUs (Intel Xeon).", "r²SCAN+rVV10 single point (14 atoms, 96 k-points): 8 s on 16 vCPUs (Intel Xeon).", "r²SCAN+rVV10 relaxation (14 atoms, 60 k-points, 5 steps): 21 s on 16 vCPUs (Intel Xeon).", "r²SCAN+rVV10 single point with band energies, 3 runs (14 atoms, 60 k-points): from 8 s (bands at 124 k-points) to 9 s (bands at 10 k-points) on 16 vCPUs, summing to 26 s.", "Together these used 17 vCPU-minutes."]}}